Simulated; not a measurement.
{"formula": "ScPaV2O8", "space_group": "I-4", "property": "effective masses", "method": {"name": "r²SCAN without spin–orbit coupling or phonons, as the bare bands' conductivity masses, averaged over each edge's carriers at 300 K", "program": "The DFT code and BoltzTraP2 26.3.1"}, "notes": ["A carrier's mass is the harmonic mean over directions.", "The distance to the next band is the least at one k-point, among the states within 0.1 eV of the edge.", "A density-of-states mass is that of one band with both spins which would hold as many carriers.", "The moments are held in their order, which a real crystal may have lost at 300 K. Another order, even of nearly the same energy, can halve or double a heavy mass.", "In reality an actinide's 5f bands are much changed by spin–orbit coupling and by correlation, which are left out, so the figures for any edge that is made of them are only a rough guide.", "Coordinates of k are in the reciprocal axes of the conventional cell.", "The remaining notes are on the crystal's structure and ground state.", "Few compounds of Pa have been made, so a missing competing phase is likelier than usual.", "r²SCAN can choose the wrong magnetic order, or give one to a crystal that really has none."], "caution": "Some of these results are doubtful; see the notes after them.", "structure": {"cell": {"a": 5.013, "c": 10.702}, "sites": [["Sc", "2a", 0, 0, 0], ["Pa", "2c", 0, 0.5, 0.25], ["V", "2b", 0, 0, 0.5], ["V", "2d", 0, 0.5, 0.75], ["O", "8g", 0.1668, 0.2355, 0.8332], ["O", "8g", 0.1777, 0.7394, 0.4186]], "relaxed_in": "r²SCAN", "starting_structure": "a calculated one from the Alexandria database"}, "values": {"electron_mass_mₑ": 8.9, "electron_masses_by_direction_mₑ": {"in the ab plane": 8.2, "along c": 10}, "electron_density_of_states_mass_mₑ": 8.2, "effective_density_of_conduction_states_at_300_K_per_cm3": 5.9e+20, "conduction_bottom_at": "near k = (0, 0, 0.61)", "distance_to_the_next_conduction_band_of_its_spin_eV": 0.16, "distance_to_the_conduction_bottom_of_the_other_spin_eV": 0.59, "hole_mass_mₑ": 2.3, "hole_masses_by_direction_mₑ": {"in the ab plane": 4.5, "along c": 1.2}, "hole_density_of_states_mass_mₑ": 1.6, "effective_density_of_valence_states_at_300_K_per_cm3": 4.9e+19, "valence_top_at": "Γ", "distance_to_the_next_valence_band_of_its_spin_eV": 0.31, "distance_to_the_valence_top_of_the_other_spin_eV": 2.43}, "ground_state": {"method": "r²SCAN", "program": "dft", "energy_above_hull_meV_per_atom": 64, "magnetic_order": "ferromagnetic"}, "notes_on_the_results": {"notes": ["HSE06 puts the conduction bottom near k = (0.16, 0.24, 0.97), so the electrons' masses may differ from these.", "The gap of these bands, 0.24 eV, is well under HSE06's, 2.18, but HSE06 can overstate the gaps of such compounds, so either may be the nearer.", "The real crystal may be a metal, without these band edges.", "The remaining notes are on the crystal's structure and ground state.", "Without a U, the gap in r²SCAN of a compound with moments on an open d shell can be several times too narrow."], "on_the_method": {"known_error": "We have no test on magnets or on bands as narrow as its electrons', whose masses depend strongly on the functional, and whose real carriers often hop as small polarons."}}, "run_times": {"this_property": ["r²SCAN single point with band energies, 5 runs (12 atoms, 288 k-points, spin-polarised): from 12 s (bands at 78 k-points) to 56 s (bands at 320 k-points) on 16 vCPUs, summing to 3.3 min.", "r²SCAN single point with band energies (12 atoms, 288 k-points, bands at 1 k-point, spin-polarised): 53 s on 4 vCPUs (Intel Xeon).", "BoltzTraP2, band interpolation and Boltzmann transport (12 atoms, 4 bands, 396 irreducible k-points): 6 s on 4 vCPUs (Intel Xeon).", "Together these used 56 vCPU-minutes."]}}